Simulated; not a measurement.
{"formula": "CuInGa", "space_group": "P4/nmm", "property": "Bader charges", "method": {"name": "r²SCAN, with Bader's analysis of the density", "program": "our DFT code", "known_error": "In our tests on over 100 crystals, our DFT code's and VASP's mean charges of an element differed by 0.01 e in the median, and by about 0.3 e at most, in perchlorates, where our DFT code's match a calculation with all the electrons."}, "notes": ["A Bader charge is not an oxidation state: in a salt it's usually smaller, and in an alloy it also counts how the atoms share the space.", "Our own script averages the atoms' charges, and gives any maximum of the density on a bond between two like atoms of a non-metal or metalloid to those atoms.", "Electrons between the atoms, as in an electride, count as an atom's unless the density has a maximum there."], "structure": {"origin_choice": 2, "cell": {"a": 4.295, "c": 5.969}, "sites": [["Cu", "2c", 0.25, 0.25, 0.2787], ["In", "2a", 0.75, 0.25, 0], ["Ga", "2b", 0.75, 0.25, 0.5]], "relaxed_in": "r²SCAN", "starting_structure": "a calculated one from the Open Quantum Materials Database"}, "values": {"mean_charges_e": {"Cu": -0.46, "In": 0.26, "Ga": 0.2}, "mean_basin_volumes_Å3": {"Cu": 15.8, "In": 21.4, "Ga": 17.8}}, "ground_state": {"method": "r²SCAN", "program": "our DFT code", "energy_above_hull_meV_per_atom": 29, "magnetic_order": "none"}, "run_times": {"this_property": ["Our DFT code, r²SCAN single point with Bader charges (6 atoms, 768 k-points): 13 s on 4 vCPUs (AMD EPYC)."]}}